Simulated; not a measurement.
{"formula": "La2Mg3Zn", "space_group": "R-3m", "property": "Bader charges", "method": {"name": "r²SCAN, with Bader's analysis of the density", "program": "our DFT code", "known_error": "In our tests on over 100 crystals, our DFT code's and VASP's mean charges of an element differed by 0.01 e in the median, and by about 0.3 e at most, in perchlorates, where our DFT code's match a calculation with all the electrons."}, "notes": ["A Bader charge is not an oxidation state: in a salt it's usually smaller, and in an alloy it also counts how the atoms share the space.", "Our own script averages the atoms' charges, and gives any maximum of the density on a bond between two like atoms of a non-metal or metalloid to those atoms.", "Electrons between the atoms, as in an electride, count as an atom's unless the density has a maximum there."], "caution": "Some of these results are doubtful; see the notes after them.", "structure": {"cell": {"a": 6.027, "c": 14.918}, "sites": [["La", "6c", 0, 0, 0.371], ["Mg", "9d", 0.5, 0, 0.5], ["Zn", "3a", 0, 0, 0]], "relaxed_in": "r²SCAN", "starting_structure": "a calculated one from the Alexandria database"}, "values": {"mean_charges_e": {"La": 0.83, "Mg": null, "Zn": -1.92}, "mean_basin_volumes_Å3": {"La": 29.8, "Mg": 17.4, "Zn": 35.9}, "electrons_outside_the_atoms_per_formula_unit": null}, "ground_state": {"method": "r²SCAN", "program": "our DFT code", "energy_above_hull_meV_per_atom": 30, "magnetic_order": "none"}, "notes_on_the_results": {"notes": ["The density has maxima away from the nuclei, whose 0.94 electrons per formula unit belong to no atom.", "Some are so faint that a small change of the density could remove them. Mg has +0.40 e with them and about +0.09 without, so its charge is not settled.", "The basins leave out 6% of the cell, where the density is under 0.001 electrons per bohr³ or belongs to no atom."]}, "run_times": {"this_property": ["Our DFT code, r²SCAN single point with Bader charges (6 atoms, 8×8×8 k-mesh): 21 s on 4 vCPUs (AMD EPYC)."]}}